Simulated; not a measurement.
{"formula": "NbCo2", "space_group": "Fd-3m", "property": "relaxed structure and ground state", "method": {"name": "PBE", "program": "VASP 6.6.1", "in_general": "The crystal is relaxed with density functional theory in VASP, a plane-wave PAW code, using PBE, a GGA functional, with spin. DFT starts from a learned potential's guess (PET-MAD or PET-OMat) where that lies near the starting structure, and from the starting structure too where the guess goes far. A few collinear magnetic orders are tried wherever a moment survives, and the relaxation keeps the starting symmetry unless such an order lowers it. All this is at 0 K, for perfectly ordered crystals, without zero-point energy, spin–orbit coupling, a Hubbard U or long-range dispersion forces. VASP gives the energies, forces and stresses, and our own optimiser moves the atoms and the cell, with the stress corrected for the finite cutoff."}, "caution": "Some of these results are doubtful; see the notes after them.", "structure": {"origin_choice": 2, "cell": {"a": 6.73}, "sites": [["Nb", "8a", 0.125, 0.125, 0.125], ["Co", "16d", 0.5, 0.5, 0.5]], "relaxed_in": "PBE", "starting_structure": "a measured one from the Crystallography Open Database", "before_relaxation": {"space_group": "Fd-3m", "origin_choice": 2, "cell": {"a": 6.774}, "sites": [["Nb", "8a", 0.125, 0.125, 0.125], ["Co", "16d", 0.5, 0.5, 0.5]]}}, "values": {"volume_Å3_per_atom": 12.7, "density_g_per_cm3": 9.19, "formation_energy_eV_per_atom": -0.162, "band_gap_eV": 0.0, "magnetic_order": "ferromagnetic", "net_spin_moment_μB_per_formula_unit": 0.4, "largest_atomic_spin_moment_μB": 0.22}, "measured": ["Measured at an unlisted temperature: a = 6.774 Å (Pargeter and Hume-Rothery, Journal of the Less-Common Metals 12, 366, 1967; COD 1525052). The relaxed volume is 1.9% smaller."], "notes_on_the_results": {"notes": ["Relaxed NbCo₂: space group Fd-3m, 6 atoms in the primitive cell, 12.70 Å³ per atom, 9.19 g/cm³", "Neighbours: Nb has 12 Co at 2.79 Å and 4 Nb at 2.91 Å. Co has 6 Co at 2.38 Å and 6 Nb at 2.79 Å [icosahedron].", "Formation energy: −0.162 eV per atom, from bcc Nb (space group Im-3m) and ferromagnetic hcp Co (space group P6_3/mmc).", "Magnetism: undecided, since the lowest states are too close to rank with confidence. One has no moments, and the results here are for another, which is ferromagnetic, with a net moment of 0.40 μB per formula unit (μ₀M = 0.122 T). The moments within atomic spheres, whose radii are about 0.4 of each atom's shortest bond and so grow with it, are Co 0.22 μB. DFT often gives a metal weak moments that the real one lacks, so these may not be real.", "This is the lowest state found from seven collinear starts. On the structure relaxed from parallel spins, rougher runs with fewer k-points give the states these energies in meV per Co: parallel, 0; no moments, +0.2. With the full k-points, and relaxed only where that promised a gain, the best other state lies 0.1 meV per Co higher.", "Band gap (PBE): none, so it is a metal. The density of states at the Fermi level, averaged over about 0.1 eV, is 1.63 per eV per atom. Its spin polarisation is 9%, in favour of the minority spin."]}, "run_times": {"this_calculation": ["VASP, PBE single point, 13 runs: from 19 s (6 atoms, 7×7×7 k-mesh, light settings) to 8.9 min (12 atoms, 256 k-points, spin-polarised, light settings) on 16 vCPUs, summing to 29 min.", "The learned potential PET-OMat, finite-difference Hessian to precondition DFT's relaxation (6 atoms): 8 s on 4 vCPUs (AMD EPYC).", "VASP, PBE relaxation (6 atoms, 7×7×7 k-mesh, spin-polarised, 4 steps): 6.3 min on 16 vCPUs (AMD EPYC).", "VASP, PBE single point with band energies (6 atoms, 9×9×9 k-mesh, bands at 68 k-points, spin-polarised): 2.6 min on 16 vCPUs (AMD EPYC).", "Together these used 10 vCPU-hours."]}}